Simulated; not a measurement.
{"formula": "HfTiNb", "space_group": "P-3m1", "property": "magnetic ground state among collinear orders", "method": {"name": "r²SCAN", "program": "dft", "known_error": "On metals with no moment on V to Ni or in an f shell in our tests, it told rightly whether a magnet has a net moment or is an antiferromagnet in 4 of 7, gave moments to 7 of 18 that have no magnetic order, and made weak magnets' moments several times too large. Its competing phases and elements may have used any of our builds. Put on one zero, their energies agreed within 0.13 meV per atom in nine of ten, but about one magnetic run in fifty ended in another state."}, "notes": ["The values leave out spin–orbit coupling."], "structure": {"cell": {"a": 4.732, "c": 5.932}, "sites": [["Hf", "1a", 0, 0, 0], ["Hf", "1b", 0, 0, 0.5], ["Ti", "2d", "1/3", "2/3", 0.2307], ["Nb", "2d", "1/3", "2/3", 0.7206]], "relaxed_in": "r²SCAN", "starting_structure": "a calculated one from the Alexandria database"}, "values": {"magnetic_order": "none", "kind_of_order_is_decided_in_this_method": true, "net_moment_μB_per_formula_unit": 0.0}, "ground_state": {"method": "r²SCAN", "program": "dft", "energy_above_hull_meV_per_atom": 68}, "notes_on_the_results": {"notes": ["No lower state came from starting with parallel or opposed spins."]}}